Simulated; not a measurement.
{"formula": "Tl3La(BO3)4", "space_group": "R32", "property": "Bader charges", "method": {"name": "r²SCAN, with Bader's analysis of the density", "program": "our DFT code", "known_error": "In our tests on over 100 crystals, our DFT code's and VASP's mean charges of an element differed by 0.01 e in the median, and by about 0.3 e at most, in perchlorates, where our DFT code's match a calculation with all the electrons."}, "notes": ["Sites are numbered by element in the order of the structure's list, and are given only where an element's atoms differ by 0.05 e or more.", "A Bader charge is not an oxidation state: in a salt it's usually smaller, and in an alloy it also counts how the atoms share the space.", "Our own script averages the atoms' charges, and gives any maximum of the density on a bond between two like atoms of a non-metal or metalloid to those atoms.", "The values leave out spin–orbit coupling.", "The remaining notes are on the crystal's structure and ground state.", "The gap in r²SCAN is typically 20 to 30% too narrow, by our tests."], "values": {"mean_charges_e": {"Tl": 1.78, "La": 2.29, "B": 2.41, "O": -1.44}, "charges_of_unlike_sites_e": {"O1": -1.43, "O2": -1.41, "O3": -1.46}, "mean_basin_volumes_Å3": {"Tl": 15.5, "La": 19.2, "B": 1.6, "O": 14.7}}, "structure": {"cell": {"a": 10.127, "c": 8.382}, "sites": [["Tl", "9d", 0.5351, 0, 0], ["La", "3a", 0, 0, 0], ["B", "3b", 0, 0, 0.5], ["B", "9e", 0.4595, 0, 0.5], ["O", "9e", 0.5951, 0, 0.5], ["O", "9e", 0.8645, 0, 0.5], ["O", "18f", 0.0061, 0.2004, 0.1734]], "relaxed_in": "r²SCAN", "starting_structure": "a calculated one from the Alexandria database"}, "ground_state": {"method": "r²SCAN", "program": "our DFT code", "energy_above_hull_meV_per_atom": 33, "magnetic_order": "none"}, "run_times": {"this_property": ["Our DFT code, r²SCAN single point with Bader charges (20 atoms, 160 k-points): 45 s on 4 vCPUs (Intel Xeon)."]}}